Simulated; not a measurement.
{"formula": "DyCu2Ge2", "space_group": "I4/mmm", "property": "surface energy and work function", "of": {"face": "(1 0 3)", "termination": "Cu, with Ge at 0.28 Å beneath it as cut"}, "method": {"name": "r²SCAN on a slab", "program": "our DFT code", "known_error": "In our r²SCAN tests, work functions were 0.2 eV too low on average and up to 0.7 (37 faces of 16 crystals), and five elements' mean surface energies within 21% of measurement; compounds' are untested."}, "notes": ["The surface stress is rough: in our test on one face of a metal, it went from 0.8 to 1.9 N/m with the mesh and the thickness.", "The slab is bare and stoichiometric. A learned potential (PET-OMat) chose its cut and starting positions, from which r²SCAN relaxed it. A reconstruction may have been missed, and no other thickness was tried.", "The remaining notes are on the crystal's structure and ground state.", "Dy is calculated as trivalent, with its 4f electrons held in the core, so their moment and levels are left out. Its PAW file is pslibrary's, regenerated with an added f projector that was set by agreement with VASP."], "structure": {"cell": {"a": 4.023, "c": 10.241}, "sites": [["Dy", "2a", 0, 0, 0], ["Cu", "4d", 0, 0.5, 0.25], ["Ge", "4e", 0, 0, 0.3807]], "relaxed_in": "r²SCAN", "starting_structure": "a calculated one from the Materials Project", "slab": {"atoms": 30, "thickness_A": 15.6, "surface_cell": {"a": 4.02, "b": 8.17, "gamma": 104.3}}}, "values": {"surface_energy_J_per_m2": 1.06, "work_function_eV": 4.16, "tensile_surface_stress_averaged_over_directions_N_per_m": 0.4, "outer_atoms_move_out_from_slab_middle_A": {"Cu": -0.39}}, "ground_state": {"method": "r²SCAN", "program": "our DFT code", "energy_above_hull_meV_per_atom": 0, "magnetic_order_without_4f_moments": "none"}, "notes_on_the_results": {"notes": ["The cut breaks 18.8 Dy–Cu (3.26 Å), 12.6 Dy–Ge (3.10 Å), 6.3 Cu–Cu (2.84 Å), 6.3 Cu–Ge (2.42 Å) and 3.1 Ge–Ge (2.44 Å) bonds per nm², for the two new faces together."]}, "run_times": {"this_property": ["The learned potential PET-OMat, first guess at the structure, which DFT may not use (5 atoms): 7 s on 4 vCPUs (AMD EPYC).", "The learned potential PET-OMat, screening and relaxations of candidate slabs, 3 runs (at most 112 atoms): from 30 s (1 face) to 2.7 min (13 faces) on 16 vCPUs (AMD EPYC), summing to 3.9 min.", "Our DFT code, r²SCAN relaxation in a fixed cell (30 atoms, 45 k-points, cell with vacuum, 6 steps): 6.1 min on 4 vCPUs (Intel Xeon Platinum 8259CL).", "Our DFT code, r²SCAN single point (30 atoms, 98 k-points, cell with vacuum): 5 s on one H100 GPU.", "Our DFT code, r²SCAN single point (5 atoms, 2,450 k-points): 64 s on 4 vCPUs (Intel Xeon 6975P-C).", "Our DFT code, r²SCAN relaxation in a fixed cell, 4 runs (cell with vacuum): from 17 s (15 atoms, 81 k-points, 4 steps) to 76 s (40 atoms, 36 k-points, 5 steps) on 16 vCPUs (AMD EPYC), summing to 3.1 min.", "Our DFT code, r²SCAN single point, 3 runs: from 44 s (5 atoms, 2,548 k-points) to 66 s (15 atoms, 196 k-points, cell with vacuum) on 4 vCPUs (AMD EPYC), summing to 2.9 min.", "Our DFT code, r²SCAN single point, 5 runs: from 22 s (10 atoms, 1,260 k-points) to 79 s (20 atoms, 196 k-points, cell with vacuum) on 16 vCPUs (AMD EPYC), summing to 4.3 min.", "Together these used 3.7 vCPU-hours and 5 s of an H100.", "These runs were for 5 cuts of its faces together."]}}